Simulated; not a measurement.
{"formula": "Sr2TbInS5", "space_group": "Cmc2_1", "property": "band gap", "method": {"name": "HSE06, without phonons or spin–orbit coupling", "program": "our DFT code", "known_error": "In our tests on six semiconductors with 4f electrons in the core, HSE06's gap was narrower than the measured one, mostly an edge of absorption, by 0.35 eV on average and by up to 0.6."}, "notes": ["Real 4f levels can lie within the gap, and absorb light below it.", "The gap with spin–orbit coupling isn't calculated, since our PAW files with 4f electrons in the core are only scalar-relativistic.", "Spin–orbit coupling, which is left out, may narrow this gap.", "The remaining notes are on the crystal's structure and ground state.", "Tb is calculated as trivalent, with its 4f electrons held in the core, so their moment and levels are left out. Its PAW file is pslibrary's, regenerated with an added f projector that was set by agreement with VASP."], "structure": {"cell": {"a": 4.045, "b": 17.202, "c": 12.694}, "sites": [["Sr", "4a", 0, 0.1123, 0], ["Sr", "4a", 0, 0.1384, 0.3836], ["Tb", "4a", 0, 0.2135, 0.6747], ["In", "4a", 0, 0.473, 0.2364], ["S", "4a", 0, 0.0519, 0.6294], ["S", "4a", 0, 0.2847, 0.0289], ["S", "4a", 0, 0.3163, 0.3178], ["S", "4a", 0, 0.3695, 0.6885], ["S", "4a", 0, 0.492, 0.9195]], "relaxed_in": "r²SCAN", "starting_structure": "a calculated one from the Alexandria database"}, "values": {"band_gap_eV": 2.8, "gap_type": "direct", "valence_top_at": "Γ", "conduction_bottom_at": "Γ", "least_direct_gap_eV": 2.8, "band_gap_with_spin_orbit_eV": null}, "ground_state": {"method": "r²SCAN", "program": "our DFT code", "energy_above_hull_meV_per_atom": 13, "band_gap_eV": 2.27, "magnetic_order_without_4f_moments": "none"}, "run_times": {"this_property": ["Our DFT code, HSE06 single point with band energies (18 atoms, 24 k-points, bands at 2 k-points): 2.9 min on 16 vCPUs (AMD EPYC)."]}}